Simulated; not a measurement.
{"series": "Loss of L from GeH2L as a neutral molecule, in the gas", "what_changes": "the ligand L", "about": "These values are gathered from the members' own records, and the series may have further members that aren't given here. A pair of members is compared in the methods that have both. The methods disagree on it if two put it in opposite orders, each by more than any stated margin, and it's otherwise too close to tell if one is within that margin. Signs are counted likewise. A percentage is null where the mean size is within the margin. Agreement between methods doesn't show that they're right.", "quantities": [{"quantity": "the reaction's enthalpy at 298 K, in kJ/mol", "methods_and_checks": ["Single points, in Gaussian bases, on PBE0-D3(BJ) structures, with shared vibrational and spin–orbit terms. CCSD(T) is in a triple-zeta basis, with MP2's correction to quadruple zeta. A member may never have been made. The check that follows covers only the members that are marked as within it. On 25 measured binding enthalpies of neutral ligands (mostly CO on transition metals, and amines and ethers on group 13), ωB97M-V is off by a mean of 13 kJ/mol (12%), and misses the marks that were set beforehand."], "members": [{"member": "GeH2(C2H4) (L = C2H4, ethylene)", "ωB97M-V": 66.7, "PBE0-D3(BJ)": 93.9, "r²SCAN-D4": 103.4, "ωB97M(2)": 74.0, "CCSD(T)": 74.1}, {"member": "GeH2(CO) (L = CO, carbonyl)", "ωB97M-V": 62.2, "PBE0-D3(BJ)": 93.3, "r²SCAN-D4": 107.9, "ωB97M(2)": 67.8, "CCSD(T)": 63.5}, {"member": "GeH2(PH3) (L = PH3, phosphine)", "ωB97M-V": 77.5, "PBE0-D3(BJ)": 100.0, "r²SCAN-D4": 104.7, "ωB97M(2)": 83.4, "CCSD(T)": 80.4}, {"member": "GeH2(PMe3) (L = PMe3, trimethylphosphine)", "ωB97M-V": 134.9, "PBE0-D3(BJ)": 159.0, "r²SCAN-D4": 164.6, "ωB97M(2)": 142.1, "CCSD(T)": 138.9}, {"member": "GeH2(AsH3) (L = AsH3, arsine)", "ωB97M-V": 61.5, "PBE0-D3(BJ)": 81.0, "r²SCAN-D4": 82.2, "ωB97M(2)": 67.9, "CCSD(T)": 63.8}, {"member": "GeH2(NH3) (L = NH3, ammine)", "ωB97M-V": 89.8, "PBE0-D3(BJ)": 99.4, "r²SCAN-D4": 104.3, "ωB97M(2)": 93.1, "CCSD(T)": 88.4}, {"member": "GeH2(NH2Me) (L = NH2Me, methylamine)", "ωB97M-V": 106.3, "PBE0-D3(BJ)": 115.7, "r²SCAN-D4": 121.6, "ωB97M(2)": 111.2, "CCSD(T)": 107.5}, {"member": "GeH2(NHMe2) (L = NHMe2, dimethylamine)", "ωB97M-V": 116.3, "PBE0-D3(BJ)": 124.2, "r²SCAN-D4": 130.7, "ωB97M(2)": 122.8, "CCSD(T)": 120.1}, {"member": "GeH2(NMe3) (L = NMe3, trimethylamine)", "ωB97M-V": 115.1, "PBE0-D3(BJ)": 120.4, "r²SCAN-D4": 127.1, "ωB97M(2)": 122.6, "CCSD(T)": 121.2}, {"member": "GeH2(py) (L = py, pyridine)", "ωB97M-V": 101.9, "PBE0-D3(BJ)": 111.4, "r²SCAN-D4": 117.3, "ωB97M(2)": 108.4, "CCSD(T)": 104.4}, {"member": "GeH2(NCMe) (L = NCMe, acetonitrile)", "ωB97M-V": 60.9, "PBE0-D3(BJ)": 75.2, "r²SCAN-D4": 82.4, "ωB97M(2)": 65.2, "CCSD(T)": 60.4}, {"member": "GeH2(OH2) (L = OH2, aqua)", "ωB97M-V": 50.5, "PBE0-D3(BJ)": 54.1, "r²SCAN-D4": 60.4, "ωB97M(2)": 50.9, "CCSD(T)": 45.8}, {"member": "GeH2(OMe2) (L = OMe2, dimethyl ether)", "ωB97M-V": 68.4, "PBE0-D3(BJ)": 69.4, "r²SCAN-D4": 76.3, "ωB97M(2)": 71.8, "CCSD(T)": 68.9}, {"member": "GeH2(thf) (L = thf, tetrahydrofuran)", "ωB97M-V": 74.2, "PBE0-D3(BJ)": 75.7, "r²SCAN-D4": 82.6, "ωB97M(2)": 78.1, "CCSD(T)": 74.9}, {"member": "GeH2(SMe2) (L = SMe2, dimethyl sulfide)", "ωB97M-V": 92.8, "PBE0-D3(BJ)": 109.0, "r²SCAN-D4": 114.8, "ωB97M(2)": 97.8, "CCSD(T)": 94.3}], "agreement": {"margin": 4.0, "all methods": {"on_each_member's_sign": {"agree": 15, "disagree": 0}, "on_each_pair's_order": {"agree": 83, "disagree": 7, "too_close_to_tell": 15}}, "PBE0-D3(BJ) against ωB97M-V": {"on_each_member's_sign": {"agree": 15, "disagree": 0}, "on_each_pair's_order": {"agree": 88, "disagree": 6, "too_close_to_tell": 11}, "mean_difference": 13.5, "mean_absolute_difference_as_percent_of_the_mean_size": 15.8, "mean_absolute_difference_in_changes_between_members_as_percent_of_their_mean_size": 38.3}, "r²SCAN-D4 against ωB97M-V": {"on_each_member's_sign": {"agree": 15, "disagree": 0}, "on_each_pair's_order": {"agree": 84, "disagree": 6, "too_close_to_tell": 15}, "mean_difference": 20.1, "mean_absolute_difference_as_percent_of_the_mean_size": 23.6, "mean_absolute_difference_in_changes_between_members_as_percent_of_their_mean_size": 41.4}, "ωB97M(2) against ωB97M-V": {"on_each_member's_sign": {"agree": 15, "disagree": 0}, "on_each_pair's_order": {"agree": 95, "disagree": 0, "too_close_to_tell": 10}, "mean_difference": 5.21, "mean_absolute_difference_as_percent_of_the_mean_size": 6.1, "mean_absolute_difference_in_changes_between_members_as_percent_of_their_mean_size": 7.4}, "CCSD(T) against ωB97M-V": {"on_each_member's_sign": {"agree": 15, "disagree": 0}, "on_each_pair's_order": {"agree": 96, "disagree": 0, "too_close_to_tell": 9}, "mean_difference": 1.84, "mean_absolute_difference_as_percent_of_the_mean_size": 3.2, "mean_absolute_difference_in_changes_between_members_as_percent_of_their_mean_size": 11.4}}}, {"quantity": "the length of the bond that breaks, in Å", "methods_and_checks": ["Relaxed in PBE0-D3(BJ), in the DFT code. On 33 measured gas-phase bond lengths, PBE0-D3(BJ) is off by a mean of 0.009 Å (0.5%), and passes the marks that were set beforehand."], "members": [{"member": "GeH2(CO) (L = CO, carbonyl)", "PBE0-D3(BJ)": 2.006}, {"member": "GeH2(PH3) (L = PH3, phosphine)", "PBE0-D3(BJ)": 2.403}, {"member": "GeH2(PMe3) (L = PMe3, trimethylphosphine)", "PBE0-D3(BJ)": 2.367}, {"member": "GeH2(AsH3) (L = AsH3, arsine)", "PBE0-D3(BJ)": 2.527}, {"member": "GeH2(NH3) (L = NH3, ammine)", "PBE0-D3(BJ)": 2.175}, {"member": "GeH2(NH2Me) (L = NH2Me, methylamine)", "PBE0-D3(BJ)": 2.149}, {"member": "GeH2(NHMe2) (L = NHMe2, dimethylamine)", "PBE0-D3(BJ)": 2.14}, {"member": "GeH2(NMe3) (L = NMe3, trimethylamine)", "PBE0-D3(BJ)": 2.159}, {"member": "GeH2(py) (L = py, pyridine)", "PBE0-D3(BJ)": 2.13}, {"member": "GeH2(NCMe) (L = NCMe, acetonitrile)", "PBE0-D3(BJ)": 2.085}, {"member": "GeH2(OH2) (L = OH2, aqua)", "PBE0-D3(BJ)": 2.242}, {"member": "GeH2(OMe2) (L = OMe2, dimethyl ether)", "PBE0-D3(BJ)": 2.166}, {"member": "GeH2(thf) (L = thf, tetrahydrofuran)", "PBE0-D3(BJ)": 2.141}, {"member": "GeH2(SMe2) (L = SMe2, dimethyl sulfide)", "PBE0-D3(BJ)": 2.431}]}]}